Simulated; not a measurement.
{"what": "Modifying a surface, as before an etch: added HCl, on bare Si₀.₅Ge₀.₅(100), with buckled dimers (p(2×2))", "coverage": "4 HCl molecules in the cell, which is 3.3 per nm², or 1/2 for each (1×1) cell of the unreconstructed face", "series": "The coverage changes, through 1, 2, 4, 6 and 8 in the cell.", "method": "Plane-wave PAW DFT in our DFT code, with a smooth cutoff centred on 570 eV, a Γ-centred 3×3 mesh, a dipole correction, and Gaussian smearing of 0.02 eV, extrapolated to zero. Slabs and gases were relaxed in r²SCAN+rVV10. RPBE, rev-vdW-DF2 and HSE06 are single points on the r²SCAN+rVV10 structures and lattice, and of those only rev-vdW-DF2 has dispersion. The cell keeps the untreated lattice, so a modified layer can be strained. Energies have no zero-point, thermal or spin–orbit terms, and none is a barrier. Each slab's energy had a search for lower electronic states, spin-polarised ones included (a lighter one in HSE06). Each gas is the lowest of a few shapes, in each functional's own lowest spin, which needn't be the measured ground state.", "starting_surface": "Ge₂₈H₁₆Si₂₈, over 122.5 Å². The slab was cut from the bulk crystal, with 7 atomic layers and an H-capped back. The lowest 2 layers and their H are held. The alloy is one random arrangement, with each layer half Ge and every dimer Si–Ge, whereas Ge gathers at a real face.", "search": "Basin hopping with short anneals, on the learned potentials PET-MAD-XS and PET-MAD-S (1.6), which have no spin, tried 6,670 structures, with the added atoms on the surface, in its bonds and beneath it. The lowest structures from other starting surfaces and with other added elements were also tried here, first on a learned potential. The surface's own atoms could move, but none was added or lost. A structure didn't count if a molecule had come off (but for a hydride that hydrogen bonds hold), if two like added atoms had bonded, if one lay among the held atoms, or if it stood over 6 Å above the starting top. Nor did a plain overlayer beneath which Si and Ge had changed places, though in r²SCAN+rVV10 two such exchanges together lowered the bare face's mean reaction energies with H, F, Cl and Br by 1 to 14% (0.06 to 0.77 eV a cell). DFT calculated 16 of them and relaxed 7, with PET-MAD-S choosing the optimiser's steps. The lowest in this cell needn't be the real surface's form, nor one that it can reach.", "known_errors": "This kind's check against measurements passed for structures, and missed for energies and levels. In r²SCAN+rVV10, 25 bond lengths of adatoms on metals, Si and Ge were off by a mean 1.3% (0.03 Å), and the commonest site was right in all 30 layers, though for I on Ni(100) the lowest structure was a rebuilt one, and not the measured overlayer. It overbound H, O, Cl and I on metals by a mean 12% of the bond to the free atom (0.41 eV in 14 cases, against a mark of 8%), and by 28% in the four with a halogen. On those 14, rev-vdW-DF2 erred by 12% and RPBE by 5%. They take the lowest calculated coverage, which can be below the measured one. In r²SCAN+rVV10, eight changes of a work function, ionisation energy or electron affinity were off by a mean 38% (0.51 eV, against a mark of 25%), and 11 of 12 measured signs were right. The largest error was 87% (2.6 eV), for O on diamond, where the search found a rebuilt layer that the real surface needn't have. No binding energy was checked on a semiconductor. Against nine measured enthalpies of reactions among main-group gases, the bare electronic energies were off by a mean 2% (0.16 eV) in r²SCAN+rVV10, 8% in RPBE, 5% in rev-vdW-DF2 and 2% in HSE06. Against four of tungsten's fluorides, which also lack spin–orbit coupling, r²SCAN+rVV10 overbound by a mean 7% (0.9 eV). Removal energies haven't been checked against measurements, and aren't etch rates. They can jump by several eV between coverages, with how well the hole heals. Of about 1,600 whose remaining atoms another calculation also reached, a fifth were over 10% lower with the rest in its lowest known form. RPBE's removal energies can be far below the others'. In one test each on Si, TiN and HfO₂, relaxing the slabs in RPBE at its own volume raised them by 1, 5 and 19% (up to 0.65 eV), which closed under a fifth of that difference. A second search, twice as hard and from another seed, ended over 0.05 eV a cell above or below the first in 3 of 78 plain overlayers, and in 33 of 76 rebuilt layers. Those 33 differed by a median 3% of the mean reaction energy (0.04 eV), and four by over 10%. On the same structures and one k-point, VASP differed from our DFT code by a mean 0.7% in both 173 reaction energies (0.01 eV) and 100 removal energies (0.03 eV).", "lowest_structure_in_r²SCAN+rVV10": "The added atoms lie on the surface, and break none of its back bonds. Still whole: 0 of the 4 HCl.", "reaction_energies_eV (negative is downhill)": [{"reaction": "HCl(g) → HCl(surface, split or whole)", "mean_from_the_starting_surface": {"r²SCAN+rVV10": -2.56, "RPBE": -1.86, "rev-vdW-DF2": -2.19, "HSE06": -2.36}, "methods_on_its_sign": "they agree", "mean_from_2_to_4_in_the_cell": {"r²SCAN+rVV10": -2.65, "RPBE": -1.91, "rev-vdW-DF2": -2.24, "HSE06": -2.45}}], "taking_off_an_atom": {"about": "The energy to take one atom of the surface into the gas, alone or with ligands from within 5 Å. PET-MAD-S ranked up to 12 unlike atoms that have enough within that reach, mostly with only their own and the nearest others, and DFT relaxed what the easiest of those left behind. That had no further search, so each value is an upper bound on its reaction's energy in this cell. A lone atom was taken from a modified site. Bonds and moves are net changes, since a like atom can drop into the hole. Only these products were tried.", "from_this_surface": [{"leaves_as": "SiCl(g)", "its_unpaired_electrons_in_r²SCAN+rVV10": 1, "energy_eV": {"r²SCAN+rVV10": 5.77, "RPBE": 4.53, "rev-vdW-DF2": 5.14, "HSE06": 5.53}, "methods_on_the_sign": "they agree", "bonds_cut": {"Ge–Si": 3}, "its_ligands": "It had 1 of its 1 ligand already.", "atoms_tried": 8, "largest_move_of_the_rest_Å": 1.03}, {"leaves_as": "GeH(g)", "its_unpaired_electrons_in_r²SCAN+rVV10": 1, "energy_eV": {"r²SCAN+rVV10": 5.86, "RPBE": 4.71, "rev-vdW-DF2": 5.24, "HSE06": 5.72}, "methods_on_the_sign": "they agree", "bonds_cut": {"Ge–Ge": 2, "Ge–Si": 1}, "its_ligands": "It had 1 of its 1 ligand already.", "atoms_tried": 8, "largest_move_of_the_rest_Å": 1.16}, {"leaves_as": "GeCl₄(g)", "its_unpaired_electrons_in_r²SCAN+rVV10": 0, "energy_eV": {"r²SCAN+rVV10": 8.05, "RPBE": 6.62, "rev-vdW-DF2": 7.5, "HSE06": 7.61}, "methods_on_the_sign": "they agree", "bonds_cut": {"Ge–Si": 2, "Ge–Ge": 1, "Ge–H": 1, "Si–Cl": 4}, "net_bonds_gained_by_the_rest": {"Si–H": 1}, "its_ligands": "It had none of its 4 ligands, and took 4 from other atoms.", "atoms_tried": 3, "largest_move_of_the_rest_Å": 1.99, "with_the_rest_in_its_lowest_known_form": {"about": "Another calculation reached a lower structure of the remaining atoms, by taking GeH₄ off the surface with added H (8 in the cell), in another structure of that surface. Getting there from this one may take several hops, which weren't calculated.", "energy_eV": {"r²SCAN+rVV10": 6.29, "RPBE": 4.41, "rev-vdW-DF2": 5.38, "HSE06": 5.81}}}], "from_the_starting_surface": [{"leaves_as": "Si(g)", "its_unpaired_electrons_in_r²SCAN+rVV10": 2, "energy_eV": {"r²SCAN+rVV10": 5.72, "RPBE": 4.77, "rev-vdW-DF2": 5.21, "HSE06": 5.53}, "methods_on_the_sign": "they agree", "bonds_cut": {"Ge–Si": 3}, "atoms_tried": 8, "largest_move_of_the_rest_Å": 0.72}, {"leaves_as": "Ge(g)", "its_unpaired_electrons_in_r²SCAN+rVV10": 2, "energy_eV": {"r²SCAN+rVV10": 5.24, "RPBE": 4.19, "rev-vdW-DF2": 4.74, "HSE06": 4.98}, "methods_on_the_sign": "they agree", "bonds_cut": {"Ge–Ge": 3, "Ge–Si": 1}, "net_bonds_gained_by_the_rest": {"Ge–Si": 1}, "atoms_tried": 8, "largest_move_of_the_rest_Å": 2.6}]}, "the_modified_layer": {"about": "All in r²SCAN+rVV10, as means over each group. For the surface's own atoms, two numbers are the values before and after the modification. Bonds are judged by distance. A back bond joins two of the starting surface's atoms, other than H and terminal groups, and counts as broken once it's 25% longer or another atom has gone into it. ICOHP (more negative for a stronger covalent bond, and not a bond energy) and the bond order ICOBI come from our DFT code's own, still provisional projection, and compare only between bonds of the same elements. Bader's charges are left out where their basins are in doubt. Löwdin's depend on the projection, and show only trends.", "added_atoms": [{"atoms": "4 Cl, bonded to 1 Si", "height_over_those_Å": 1.92, "Bader_charge_e": -0.78, "Löwdin_charge_e": -0.23, "Cl–Si": {"length_Å": 2.075, "ICOHP_eV": -7.03, "ICOBI": 0.89}}, {"atoms": "4 H, bonded to 1 Ge", "height_over_those_Å": 1.44, "Bader_charge_e": -0.27, "Löwdin_charge_e": 0.01, "H–Ge": {"length_Å": 1.532, "ICOHP_eV": -6.1, "ICOBI": 0.94}}], "lowest_and_highest_added_atom_over_the_starting_top_Å": [1.03, 1.51], "mean_distance_to_the_nearest_like_added_atom_Å": {"H": 5.09, "Cl": 5.29}, "the_surface's_atoms": [{"atoms": "4 Ge, bonded to 1 H of the added atoms", "rise_Å": -0.35, "Bader_charge_e": [0.03, 0.18], "change_of_Löwdin_charge_e": 0.18, "back_bonds_an_atom": {"before": 3.0, "kept": 3.0}, "kept_back_bonds": {"to": "Ge, Si", "length_Å": [2.488, 2.433], "ICOHP_eV": [-4.74, -5.14], "ICOBI": [0.896, 0.898]}}, {"atoms": "4 Si, bonded to 1 Cl of the added atoms", "rise_Å": 0.45, "Bader_charge_e": [0.03, 0.85], "change_of_Löwdin_charge_e": 0.16, "back_bonds_an_atom": {"before": 3.0, "kept": 3.0}, "kept_back_bonds": {"to": "Ge, Si", "length_Å": [2.382, 2.4], "ICOHP_eV": [-5.56, -5.29], "ICOBI": [0.984, 0.885]}}], "broken_back_bonds_in_the_cell": 0}, "levels_eV": {"about": "The edges are the highest filled and lowest empty levels on the mesh, from the vacuum over the top face. The whole slab's are often states of its untreated back, so the upper half's take only levels with a third or more of their weight above about the starting slab's middle, and can jump by 1 eV or more as a level crosses that share. They are a thin slab's, which may be surface states, and aren't the bulk's ionisation energy or electron affinity.", "edges": {"r²SCAN+rVV10": {"before": {"whole_slab": [-5.28, -4.82], "upper_half": [-5.28, -4.82]}, "after": {"whole_slab": [-5.68, -4.29], "upper_half": [-5.68, -4.29]}}, "HSE06": {"before": {"whole_slab": [-5.42, -4.61], "upper_half": [-5.42, -4.61]}, "after": {"whole_slab": [-5.93, -4.15], "upper_half": [-5.93, -4.15]}}}, "rise_of_the_vacuum_level_over_the_held_atoms'_potential": {"r²SCAN+rVV10": 0.33, "RPBE": 0.43, "rev-vdW-DF2": 0.43, "HSE06": 0.43}}, "other_structures": {"others_that_r²SCAN+rVV10_relaxed_to_within_0.01_to_0.2_eV_a_cell": 0, "some_with_other_sites_or_bonds (which needn't be the next lowest)": [{"r²SCAN+rVV10_energy_above_this_one_eV_a_cell": 0.38, "added_atoms": "2 Cl bonded to 1 Ge; 2 Cl bonded to 1 Si; 2 H bonded to 1 Ge; 2 H bonded to 1 Si. Broken bonds of the surface's own: 0."}, {"r²SCAN+rVV10_energy_above_this_one_eV_a_cell": 0.55, "added_atoms": "4 Cl bonded to 1 Si; 4 H bonded to 1 Ge. Broken bonds of the surface's own: 2. New ones: 2."}]}, "structure": {"about": "Relaxed in r²SCAN+rVV10, in Cartesian Å, and without its 48 deepest atoms.", "cell": [[11.067, 0.0, 0.0], [0.0, 11.067, 0.0], [0.0, 0.0, 29.0]], "added": ["Cl 11.02 5.48 13.05", "Cl 5.56 5.68 13.02", "Cl 5.51 10.92 13.01", "Cl 11.05 0.13 12.97", "H 8.17 3.00 12.62", "H 2.84 2.51 12.60", "H 2.65 8.55 12.59", "H 8.38 8.14 12.57"], "others": ["Ge 7.78 3.32 11.18", "Ge 3.25 2.18 11.16", "Ge 2.27 8.88 11.14", "Ge 8.79 7.79 11.14", "Si 10.52 6.05 11.12", "Si 6.06 5.07 11.10", "Si 4.99 0.46 11.09", "Si 0.51 10.59 11.05", "Ge 4.21 4.07 9.95", "Ge 6.84 1.44 9.94", "Ge 1.30 6.99 9.93", "Si 9.77 9.60 9.91", "Ge 9.63 4.23 9.86", "Si 6.99 6.85 9.85", "Si 4.08 9.76 9.84", "Si 1.46 1.30 9.82", "Si 5.54 8.31 8.64", "Ge 8.34 11.06 8.63", "Ge 2.73 5.49 8.61", "Si 0.04 2.76 8.58", "Ge 5.54 2.78 8.37", "Ge 11.05 8.32 8.37", "Si 8.28 5.54 8.36", "Si 2.77 11.06 8.36"]}, "run_times": ["r²SCAN+rVV10 relaxation of the starting surface in our DFT code, with other functionals' single points (72 atoms): 2,432 s on 16 vCPUs (Intel Xeon).", "r²SCAN+rVV10 relaxations of a gas in our DFT code, with other functionals' single points, 6 runs (1 to 5 atoms): 81 to 582 s each on 8 vCPUs (AMD EPYC).", "relaxations with the treatment undone, on the learned potential PET-MAD-S (1.6): 27 s on 16 vCPUs (Intel Xeon).", "r²SCAN+rVV10 relaxations of the surfaces that products leave behind, in our DFT code, with other functionals' single points, 2 runs (71 to 75 atoms): 6,464 to 14,756 s each on 16 vCPUs (AMD EPYC, Intel Xeon 6975P-C).", "HSE06 single points in our DFT code, from r²SCAN+rVV10's states, 2 runs (71 to 80 atoms): 4,249 to 5,819 s each on 32 vCPUs (AMD EPYC 9755).", "basin hopping on the learned potentials PET-MAD-XS and PET-MAD-S (1.6), 2 runs (80 atoms): 1,039 to 1,068 s each on 16 vCPUs (AMD EPYC).", "r²SCAN+rVV10 relaxations of a coverage's candidates in our DFT code, with other functionals' single points (80 atoms): 3,495 s on 16 vCPUs (AMD EPYC 9755).", "relaxations with a learned potential, and not DFT (80 atoms): 1 s on one shared H100.", "a look for atoms to remove, on the learned potential PET-MAD-S (1.6): 64 s on 16 vCPUs (Intel Xeon)."]}